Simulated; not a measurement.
{"formula": "Ac(OH)S", "space_group": "P3m1", "property": "spin–orbit splittings at the band edges", "method": {"name": "r²SCAN with spin–orbit coupling", "program": "dft", "known_error": "In our tests on 11 semiconductors with no atom heavier than tellurium, r²SCAN's split-off energies were typically 5% under the measured ones (in Carrier and Wei, arXiv:cond-mat/0403409), while its gaps are usually too narrow, and its spin splittings have had only one test against measurement (Sakano et al., arXiv:1205.3005)."}, "notes": ["The bands, and so the gap, were made self-consistent with spin–orbit coupling, with no atom moved.", "The remaining notes are on the crystal's structure and ground state.", "The gap in r²SCAN is typically 20 to 30% too narrow, by our tests."], "values": {"r²SCAN_gap_without_the_coupling_eV": 2.5, "r²SCAN_gap_with_the_coupling_eV": 2.4, "valence_top_at": "Γ", "conduction_bottom_at": "Γ", "valence_split_off_energy_eV": 0.33, "valence_spin_splitting_meV": 0, "valence_spin_splitting_coefficient_α_eV_Å": "under 0.05", "conduction_spin_splitting_meV": 3, "conduction_spin_splitting_coefficient_α_eV_Å": 0.17}, "structure": {"cell": {"a": 4.331, "c": 4.327}, "sites": [["Ac", "1a", 0, 0, 0], ["O", "1b", "1/3", "2/3", 0.0776], ["H", "1b", "1/3", "2/3", 0.3026], ["S", "1c", "2/3", "1/3", 0.5424]], "relaxed_in": "r²SCAN", "starting_structure": "a calculated one from the Alexandria database"}, "ground_state": {"method": "r²SCAN", "program": "dft", "energy_above_hull_meV_per_atom": 0, "magnetic_order": "none"}, "notes_on_the_results": {"notes": ["Without the coupling, the valence edge at Γ has three levels within 277 meV. With it, the second pair of levels there lies 132 meV lower than the first, and the third 478 meV lower. That fits one threefold level which the crystal field has split, with a split-off energy of 326 meV, though the levels' orbitals weren't examined.", "Without the coupling, the conduction edge isn't a threefold level that lies clear of the other bands, so it gets no split-off energy.", "Spins at the valence edge: the band's two branches lie within 1 meV of each other. Near Γ they have no splitting that is linear in k, or one with a coefficient under 0.05 eV Å.", "Spins at the conduction edge: the band's two branches lie 2.9 meV apart. The edge lies 0.009 Å⁻¹ from Γ, where time reversal makes them meet, and under 1 meV lower than the band there. Near Γ they part by 2αk, with a linear coefficient α of 0.17 eV Å across [0 0 1] and next to nothing along it. The spins circle round the point at right angles to k, in Rashba's pattern. Their component along any one axis makes up at most 50% of their squared length, with each direction of k weighted by its splitting squared. Rashba's pattern makes up 100% of the spins' squared length, with the same weights."]}, "run_times": {"this_property": ["r²SCAN+SOC single point with band energies (4 atoms, 144 k-points, with a search for the band edges over many further k-points): 41 s on 4 vCPUs (Intel Xeon)."]}}